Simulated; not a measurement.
{"formula": "LiTlFe2Br8", "space_group": "C2/m", "property": "relaxed structure and formation energy", "method": {"name": "r²SCAN+U+rVV10 (U = 2.5 eV on Fe)", "program": "our DFT code", "known_error": "On oxides and halides with a U in our tests, it missed measured formation enthalpies by 0.03 eV per atom and volumes by 2% on average. Its competing phases and elements may have used any of our builds. Put on one zero, their energies agreed within 0.13 meV per atom in nine of ten, but about one magnetic run in fifty ended in another state."}, "notes": ["A learned potential took the relaxation's first steps, and DFT finished it. No distortion of lower symmetry was looked for, except any that an order of spins or orbitals brings, so the crystal may be unstable against one.", "The values with spin–orbit coupling rest on a further run, with no atom moved and the spins started along c. All the others leave it out. In our tests on six compounds, our DFT code and VASP differed by 0.01 eV per atom on average in the coupling's effect on the formation energy.", "The hull is built from a list of measured and predicted phases of these elements, in the same method. Most of those were relaxed by a learned potential and then loosely by DFT, which in a few left the potential's cell as it was.", "The energies of the metals with a U, and of O₂, F₂ and Cl₂, each have a shift that is fitted to measured formation enthalpies.", "A label such as Br1 counts that element's sites, in the structure's order.", "Through its 6 Br, Li shares edges with 2 Tl, and corners with 6 Fe. Through its 6 Br, Tl shares edges with 2 Li, and corners with 6 Fe. Through its 4 Br, Fe shares corners with 3 Li and 3 Tl.", "The formation energy is relative to bcc Li, hcp Tl, Fe's fitted energy and solid Br₂.", "Our list of phases has no other structure of this formula, so none was compared.", "Its gap is called direct or indirect in the zone of the magnetic cell, which is twice as large as the crystal's primitive cell and folds its bands.", "In our tests on five chlorides and bromides, the gap in r²SCAN with a U was up to 1.5 eV too narrow.", "r²SCAN+U+rVV10 can choose the wrong magnetic order, or give one to a crystal that really has none."], "caution": "Some of these results are doubtful; see the notes after them.", "values": {"formation_energy_eV_per_atom": -0.859, "energy_above_hull_meV_per_atom": 42, "band_gap_eV": 2.02, "gap_is_direct": false, "least_direct_gap_eV": 2.08, "density_g_per_cm3": 4.25, "volume_Å3_per_atom": 31.35, "magnetic_order": "antiferromagnetic", "kind_of_order_is_decided_in_this_method": true, "net_moment_μB_per_formula_unit": 0.0, "formation_energy_with_spin_orbit_eV_per_atom": -0.841, "band_gap_with_spin_orbit_eV": 1.96, "dimensions_of_bonding": 3, "is_polar": false, "nearest_neighbours_Å": {"Fe–Br": 2.34, "Li–Br": 2.65, "Tl–Br": 3.31}, "neighbours": {"Li": "6 Br (2 at 2.65 and 4 at 2.75 Å) [LiBr₆ octahedron, angles 87 to 93°]", "Tl": "6 Br (4 at 3.31 and 2 at 3.42 Å)", "Fe": "4 Br (2 at 2.34 and 2 at 2.37 Å) [FeBr₄ tetrahedron, angles 106 to 117°]", "Br1": "1 Fe at 2.34 Å and 1 Li at 2.65 Å", "Br2": "1 Fe at 2.34 Å and 1 Tl at 3.42 Å (Fe–Br–Tl 130°)", "Br3": "1 Fe at 2.37 Å, 1 Li at 2.75 Å and 1 Tl at 3.31 Å"}, "lowest_mixture_of_other_formulas": [{"formula": "FeBr2", "space_group": "P-3m1", "share_of_atoms": 0.5, "formation_energy_eV_per_atom": -0.838, "structure_is_from": "the Materials Project"}, {"formula": "TlBr3", "space_group": "C2/m", "share_of_atoms": 0.333, "formation_energy_eV_per_atom": -0.577, "structure_is_by_analogy": true}, {"formula": "LiBr", "space_group": "Fm-3m", "share_of_atoms": 0.167, "formation_energy_eV_per_atom": -1.736, "structure_is_from": "the Materials Project"}], "energy_above_that_mixture_meV_per_atom": 42}, "structure": {"cell": {"a": 10.692, "b": 7.581, "c": 9.364, "beta": 97.63}, "sites": [["Li", "2a", 0, 0, 0], ["Tl", "2c", 0, 0, 0.5], ["Fe", "4i", 0.3917, 0, 0.2184], ["Br", "4i", 0.249, 0, 0.0067], ["Br", "4i", 0.3076, 0, 0.4371], ["Br", "8j", 0.0245, 0.2494, 0.2152]], "relaxed_in": "r²SCAN+U+rVV10 (U = 2.5 eV on Fe)", "before_relaxation": {"source": "a calculated one from the Alexandria database", "space_group": "C2/m", "cell": {"a": 11.37, "b": 7.727, "c": 9.62, "beta": 94.16}, "sites": [["Li", "2a", 0, 0, 0], ["Tl", "2c", 0, 0, 0.5], ["Fe", "4i", 0.3767, 0, 0.2203], ["Br", "4i", 0.2426, 0, 0.0242], ["Br", "4i", 0.2921, 0, 0.435], ["Br", "8j", 0.0011, 0.2517, 0.2126]]}}, "notes_on_the_results": {"notes": ["In its magnetic order, a distortion shifts atoms by up to 0.01 Å, which is averaged out in the structure that is given.", "Occupations of the d shells' natural orbitals, out of 1 for each spin, with U = 2.5 eV on Fe: Fe, majority 1.00 × 5 and minority 0.27, 0.26 × 2, 0.13, 0.12."]}, "run_times": {"relaxation_and_ground_state": ["The learned potential PET-OMat, first guess at the structure, which DFT may not use (12 atoms): 13 s on 4 vCPUs (Intel Xeon).", "Our DFT code, r²SCAN+U+rVV10 single point, 9 runs (12 atoms): from 11 s (18 k-points, light settings) to 31 s (30 k-points, spin-polarised) on 4 vCPUs (Intel Xeon), summing to 3.0 min.", "Our DFT code, r²SCAN+U+rVV10 single point, 17 runs (spin-polarised, light settings): from 7 s (24 atoms, 18 k-points) to 16 s (24 atoms, 24 k-points) on 16 vCPUs, summing to 3.3 min.", "Our DFT code, r²SCAN+U+rVV10 relaxation, 4 runs (spin-polarised): from 10 s (12 atoms, 108 k-points, 2 steps) to 56 s (24 atoms, 54 k-points, 4 steps) on 16 vCPUs, summing to 97 s.", "Our DFT code, r²SCAN+U+rVV10 single point with band energies, 3 runs (24 atoms, spin-polarised): from 18 s (12 k-points, bands at 13 k-points) to 78 s (54 k-points, bands at 78 k-points) on 16 vCPUs (Intel Xeon), summing to 2.3 min.", "Our DFT code, r²SCAN+U+rVV10+SOC single point with band energies (24 atoms, 12 k-points, bands at 13 k-points): 64 s on 16 vCPUs (Intel Xeon).", "Together these used 2.4 vCPU-hours."]}}